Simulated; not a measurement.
{"formula": "SrLa2Ni2", "space_group": "P4/mbm", "property": "Bader charges", "method": {"name": "r²SCAN, with Bader's analysis of the density", "program": "our DFT code", "known_error": "In our tests on over 100 crystals, our DFT code's and VASP's mean charges of an element differed by 0.01 e in the median, and by about 0.3 e at most, in perchlorates, where our DFT code's match a calculation with all the electrons."}, "notes": ["A Bader charge is not an oxidation state: in a salt it's usually smaller, and in an alloy it also counts how the atoms share the space.", "Our own script averages the atoms' charges, and gives any maximum of the density on a bond between two like atoms of a non-metal or metalloid to those atoms.", "Electrons between the atoms, as in an electride, count as an atom's unless the density has a maximum there."], "structure": {"cell": {"a": 8.077, "c": 4.072}, "sites": [["Sr", "2a", 0, 0, 0], ["La", "4h", 0.1526, 0.6526, 0.5], ["Ni", "4g", 0.3892, 0.8892, 0]], "relaxed_in": "r²SCAN", "starting_structure": "a calculated one from the Alexandria database"}, "values": {"mean_charges_e": {"Sr": 0.81, "La": 0.97, "Ni": -1.38}, "mean_basin_volumes_Å3": {"Sr": 25.0, "La": 27.7, "Ni": 26.2}}, "ground_state": {"method": "r²SCAN", "program": "our DFT code", "energy_above_hull_meV_per_atom": 158, "magnetic_order": "none"}, "run_times": {"this_property": ["Our DFT code, r²SCAN single point with Bader charges (10 atoms, 350 k-points): 47 s on 4 vCPUs (Intel Xeon)."]}}